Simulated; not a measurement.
{"formula": "TlCuThSe3", "space_group": "Cmcm", "property": "point defect", "of": {"defect": "Mg on Cu's site"}, "method": {"name": "r²SCAN+rVV10 supercell at one k-point, searched from several starting structures in PBEsol, corrected for its size, and set against HSE06's band edges", "program": "VASP 6.6.1, with our DFT code for the band edges and the permittivity, and pydefect 0.10.1 for the correction"}, "notes": ["Charges from +1 to −1 were calculated, in a supercell of 48 atoms whose images lie 9.5 Å apart. There, at one mean-value k-point, away from Γ, VASP relaxed ten defect structures with PBEsol, and then, with r²SCAN+rVV10, the best at each charge that the defect held. A relaxation stops, often at its first step in the second functional, once it is predicted to gain under 4 meV more in the first or 8 meV in the second, and that gain is counted. One that runs out of steps may have up to 50 meV left. The size correction (after Kumagai and Oba) uses a static permittivity of 15 to 21 by axis.", "Only the nearest neighbours are listed, so longer bonds may be left out.", "The remaining notes are on the crystal's structure and ground state.", "r²SCAN+rVV10 puts Cu's and Ag's filled d levels too high, so such a compound's gap is typically 0.6 to 1.1 eV too narrow, and can close."], "caution": "Some of these results are doubtful; see the notes after them.", "values": {"host_band_gap_eV": 2.26, "stable_charges": [1, 0], "further_charges_may_be_stable": true, "transition_levels": [{"charges": "+1/0", "above_valence_band_eV": 2.02, "below_conduction_band_eV": 0.24, "kind": "electron localised at the defect"}], "formation_energy_with_fermi_level_at_valence_band_top_eV": {"+1": -0.19, "0": 1.83}, "formation_energy_with_fermi_level_in_mid_gap_eV": 0.94, "growth_for_these_energies": {"favours_the_defect": "most", "chemical_potentials_from_elements_at_0_K_eV": {"Mg": -2.04, "Cu": 0.0}, "in_equilibrium_with": ["elemental Cu", "solid MgSe from the Materials Project", "solid MgTh₈Se₁₇ (structure by analogy)", "solid Tl₂ThSe₃ from Alexandria"]}, "unpaired_electrons": {"+1": 0, "0": 1}, "capture_of_a_carrier": {"charge_before": 0, "captures": "hole", "zero_phonon_line_eV": 2.02, "relaxation_energy_eV": 0.34, "mean_phonon_energy_meV": 16, "huang_rhys_factor": 20.9, "classical_barrier_to_nonradiative_capture_eV": 2.11, "emission_peak_if_radiative_eV": 1.68, "emission_width_at_300_K_eV": 0.32}}, "structure": {"cell": {"a": 4.173, "b": 14.232, "c": 10.887}, "sites": [["Tl", "4c", 0, 0.2518, 0.25], ["Cu", "4c", 0, 0.5343, 0.25], ["Th", "4a", 0, 0, 0], ["Se", "4c", 0, 0.9328, 0.25], ["Se", "8f", 0, 0.367, 0.5664]], "relaxed_in": "r²SCAN+rVV10", "starting_structure": "a measured one from the Crystallography Open Database"}, "ground_state": {"method": "r²SCAN+rVV10", "program": "our DFT code", "energy_above_hull_meV_per_atom": 0, "magnetic_order": "none"}, "notes_on_the_results": {"notes": ["Aligned by the mean electrostatic potential, HSE06's valence-band top lies 0.33 eV below r²SCAN+rVV10's, and its conduction-band bottom 0.05 eV above r²SCAN+rVV10's, whose gap is 1.88 eV with the supercell's settings. These values leave out spin–orbit coupling, which narrows the ground state's gap by 0.02 eV. Unless it is said below, a deep level stays put while those edges move, so its depth changes by that edge's shift.", "At the level (+1/0) the electron is localised on a pair of Th that were 4.12 Å apart. Its energy is taken from the orbital that it fills, in the distorted cell with that orbital empty, since r²SCAN would spread it out, and moves with the conduction-band bottom from r²SCAN to HSE06. It isn't known whether the defect can turn negative, since no starting structure put a second electron into the first one's distortion.", "At a charge of +1, it has 4 Se at 2.51 to 2.58 Å, where Cu had 4 Se at 2.44 to 2.54 Å. At a charge of 0 the defect has the localised electron. It is shared by two Th, which close from 4.12 to 3.91 Å and hold 34% of its orbital each.", "At a charge of 0 the defect can capture a hole from the valence-band top, which frees 2.02 eV. The atoms then move, by 4.1 amu^½ Å in mass-weighted distance, and give 0.34 eV to phonons, so the emission peaks at 1.68 eV. Of that relaxation, 0.12 eV is the correction for the cell's size, mostly for the ions' polarisation beyond it. The motion and its forces are only those within the cell. By the forces that set off that motion, the phonons' mean energy is 16 meV, and so the Huang–Rhys factor is 21. That makes the band 0.17 eV wide at half its height in the cold, and 0.32 eV at 300 K. The two states' parabolas cross 2.1 eV up, which is the classical barrier to capture without light. Any error in HSE06's gap passes into these energies. Stiff modes rule the phonons' mean energy, so the Huang–Rhys factor is a lower bound. In our tests in GaN, this method's emission peaks were 0.15 to 0.9 eV too low.", "Much of the conduction-band bottom lies on Th, whose 5f levels r²SCAN+rVV10 misplaces, so the defect's levels are less sure than usual. At a charge of −1 the extra electrons spread widely from each of the search's usual starting structures that settled in PBEsol, whose conduction band lies too low. So four distorted starting structures were relaxed again at a k-point where that band lies 0.21 eV higher. The lowest structure that kept those electrons localised gave no such state back at the usual k-point, with its atoms held. A DX centre isn't ruled out.", "With the Fermi level less than 0.19 eV above the valence-band top its energy is below zero, so it would form until it had pushed the Fermi level back."], "on_the_method": {"known_error": "Twenty donors' levels were 0.15 eV from measured ones on average, but the seven deeper than 0.1 eV were 0.4 off and the worst 1.4; formation energies were 0.5 eV off for Schottky and Frenkel pairs, nearly all in halides, and a like calculation of neutral oxygen vacancies was 0.8 eV off."}}, "run_times": {"this_property": ["Our DFT code, r²SCAN single point, 2 runs (12 atoms): 15 s (48 k-points) and 26 s (144 k-points) on 4 vCPUs (AMD EPYC).", "Our DFT code, r²SCAN single point with band energies (12 atoms, 48 k-points, bands at 52 k-points): 11 s on 16 vCPUs (AMD EPYC).", "Our DFT code, r²SCAN single point with band energies (12 atoms, 48 k-points, bands at 16 k-points): 23 s on 4 vCPUs (AMD EPYC).", "Our DFT code, HSE06 single point with band energies (12 atoms, 48 k-points, bands at 2 k-points): 3.6 min on 16 vCPUs (Intel Xeon).", "Our DFT code, r²SCAN single point with band energies (12 atoms, 81 k-points, bands at 4 k-points): 17 s on 4 vCPUs (Intel Xeon).", "Our DFT code, r²SCAN DFPT Γ-point phonons, permittivity and Born charges with their ground state (12 atoms, 81 k-points, further k-points of its own for the field's response): 50 s on 16 vCPUs (AMD EPYC).", "pydefect, finite-size charge corrections, 13 runs: 1 to 4 s each on 4 vCPUs, summing to 27 s.", "Its runs, timed or not, include those on the perfect crystal, and any on an element, but not those behind its hull of competing phases."]}}